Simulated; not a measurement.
{"formula": "Mg8RuGa2", "space_group": "C2/m", "property": "relaxed structure and formation energy", "method": {"name": "r²SCAN", "program": "dft", "known_error": "On alloys and other crystals with few anions or none in our tests, it missed measured formation enthalpies by 0.05 eV per atom and volumes by 1.5% on average. Its competing phases and elements may have used any of our builds. Put on one zero, their energies agreed within 0.13 meV per atom in nine of ten, but about one magnetic run in fifty ended in another state."}, "notes": ["A learned potential took the relaxation's first steps, and DFT finished it. No distortion of lower symmetry was looked for, except any that an order of spins or orbitals brings, so the crystal may be unstable against one.", "The hull is built from a list of measured and predicted phases of these elements, in the same method. Most of those were relaxed by a learned potential and then loosely by DFT, which in a few left the potential's cell as it was.", "In our tests the cohesive energies of 22 transition metals missed by 0.4 eV per atom on average, and a compound carries its elements' errors in proportion.", "The states at the Fermi level are averaged over about 0.1 eV.", "A label such as Mg1 counts that element's sites, in the structure's order.", "The formation energy is relative to hcp Mg, hcp Ru and α-Ga.", "Our list of phases has no other structure of this formula, so none was compared."], "structure": {"cell": {"a": 15.221, "b": 4.522, "c": 6.805, "beta": 114.22}, "sites": [["Mg", "4i", 0.1059, 0, 0.4277], ["Mg", "4i", 0.1595, 0, 0.9184], ["Mg", "4i", 0.3243, 0, 0.7625], ["Mg", "4i", 0.479, 0, 0.2124], ["Ru", "2a", 0, 0, 0], ["Ga", "4i", 0.3129, 0, 0.3249]], "relaxed_in": "r²SCAN", "before_relaxation": {"source": "a calculated one from the Alexandria database", "space_group": "C2/m", "cell": {"a": 15.371, "b": 4.528, "c": 6.859, "beta": 113.99}, "sites": [["Mg", "4i", 0.1062, 0, 0.427], ["Mg", "4i", 0.1592, 0, 0.917], ["Mg", "4i", 0.3268, 0, 0.7681], ["Mg", "4i", 0.4788, 0, 0.2152], ["Ru", "2a", 0, 0, 0], ["Ga", "4i", 0.311, 0, 0.3258]]}}, "values": {"formation_energy_eV_per_atom": -0.078, "energy_above_hull_meV_per_atom": 58, "cohesive_energy_eV_per_atom": 2.41, "band_gap_eV": 0.0, "states_at_fermi_level_per_eV_per_atom": 0.39, "unenhanced_sommerfeld_coefficient_mJ_per_K2_per_mol_of_atoms": 0.92, "density_g_per_cm3": 3.38, "volume_Å3_per_atom": 19.42, "magnetic_order": "none", "dimensions_of_bonding": 3, "is_polar": false, "nearest_neighbours_Å": {"Mg–Ru": 2.69, "Mg–Ga": 2.79}, "neighbours": {"Mg1": "1 Ru at 2.69 Å, 3 Ga (2 at 2.79 and 1 at 3.50 Å) and 6 Mg at 2.94 to 3.17 Å", "Mg2": "1 Ru at 2.70 Å, 3 Ga (1 at 2.79 and 2 at 2.93 Å) and 8 Mg at 2.97 to 3.38 Å", "Mg3": "3 Ga (1 at 2.91 and 2 at 2.97 Å), 8 Mg at 2.93 to 3.17 Å and 2 Ru at 3.37 Å", "Mg4": "2 Ru at 2.77 Å, 2 Ga at 2.93 and 3.43 Å and 7 Mg at 2.93 to 3.21 Å", "Ru": "12 Mg (8 at 2.69 to 2.77 and 4 at 3.37 Å)", "Ga": "11 Mg (9 at 2.79 to 2.97 and 2 at 3.43 to 3.50 Å)"}, "lowest_mixture_of_other_formulas": [{"formula": "Mg", "share_of_atoms": 0.636}, {"formula": "MgRuGa2", "space_group": "P2_1/c", "share_of_atoms": 0.364, "formation_energy_eV_per_atom": -0.373, "structure_is_by_analogy": true}], "energy_above_that_mixture_meV_per_atom": 58}, "notes_on_the_results": {"notes": ["No lower state came from starting with parallel or opposed spins."]}, "run_times": {"relaxation_and_ground_state": ["The learned potential PET-MAD, first guess at the structure, which DFT may not use (11 atoms): 13 s on 4 vCPUs (AMD EPYC).", "r²SCAN single point, 5 runs (11 atoms): from 9 s (160 k-points, light settings) to 16 s (48 k-points, spin-polarised) on 4 vCPUs (AMD EPYC), summing to 56 s.", "r²SCAN single point, 7 runs: from 8 s (11 atoms, 432 k-points) to 37 s (22 atoms, 96 k-points, spin-polarised, light settings) on 16 vCPUs, summing to 1.8 min.", "r²SCAN relaxation, 2 runs (11 atoms): 15 s (192 k-points, 5 steps) and 15 s (432 k-points, 4 steps) on 16 vCPUs (AMD EPYC).", "r²SCAN single point with band energies (11 atoms, 192 k-points, bands at 282 k-points): 10 s on 16 vCPUs (AMD EPYC).", "Together these used 44 vCPU-minutes."]}}